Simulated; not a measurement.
{"material": "ZrO2 with Gd on 3.12% of the cation sites, Ga on 3.12% of the cation sites and compensating vacancies on 1.56% of the O sites, stress-free", "series": ["ZrO2 with 1 X on cation sites, 1 Ga on cation sites and 1 anion vacancy, in a cell of 32 formula units, stress-free: the element X changes", "Fluorite oxides with 1 Gd on cation sites, 1 Ga on cation sites and 1 anion vacancy, in a cell of 32 formula units, stress-free: the host changes", "ZrO2 with n Gd on cation sites, n Ga on cation sites and n anion vacancies, in a cell of 32 formula units, stress-free: the number n changes"], "method": "Plane-wave PAW DFT in our DFT code, with static nuclei, in a neutral periodic cell of 32 formula units, Zr30GdGaO63. Structures were searched with the learned potential PET-MAD, which also proposed the steps, and relaxed on r²SCAN+rVV10's forces at the k-point (¼, ¼, ¼). Values in r²SCAN, PBEsol and LDA are each relaxed again in that functional, on its own lattice, and HSE06's are single points on the r²SCAN+rVV10 structures. Energies, gaps and charges are taken on four k-points that include Γ, after a search for lower electronic states, which also tries spin in the main method, and in the others if the gap is narrow. A gap is between the last filled and the first empty level there, a defect's included. The smooth cutoff is centred at 570 eV, or 510 eV in HSE06. The cell's edges are free and its angles held, but for the monoclinic phase's own. The polar phase's long axis is a, its polar and spacer layers alternate along b, and its polar axis is c. Space groups are those of the pure oxides. Each phase was tested for a plateau by relaxing its atoms further, towards 0.001 eV/Å, and then its cell if they moved, and any fall of over 0.5 meV per formula unit was kept. The cations are in one fixed quasi-random arrangement. The 4f shell of Gd is held in the core. Coordinations are Hoppe's effective ones, with their weighted bond lengths. PET-MAD tried each compensating vacancy or guest anion on each site in turn, separately in each stress-free phase. The search for the tetragonal phase leans against forms in which Hf and Zr lose their eighth bond, and of two searches for a sevenfold phase, one that keeps it whole is preferred to one that half collapses. Two cells' levels are lined up by the mean electrostatic potential at their O atoms. There is no vibrational, surface or interface energy.", "known_errors": ["The checks against measurements give mean differences, for r²SCAN+rVV10 unless another method is named. Our marks were set beforehand. A value's is in brackets, and changes between compositions or stresses have to be within 50% of their size, with 80% going the right way.", "The polar phase's lattice constants, against measured ones of HfO2 with Ce, Y or Zr and of ZrO2: 0.6% off on 16 values (mark 1%). This met our marks.", "The HSE06 gap, against a film of Hf0.5Zr0.5O2: 6% too high on 1 value (mark 10%). This met our marks.", "The tetragonal phase's energy over the monoclinic's at 0 K, against the heats of that change in hot HfO2 and ZrO2: 28% too high on 2 values (mark 30%); the change is 98% off. This missed our marks.", "Whether the dopants with which one lab found a high remanent polarisation (Y, La, Sr, Ba, Nd, Sm and Er) favour polar over monoclinic HfO2, at 6.25%, more than those with a low one (Al, Ga, In, Mg, Co and Ni): 42 of 42 pairs go the right way. This met our marks. The order within either group wasn't tested.", "Which way HfO2's phases move with more Y, Sr, Ba, Mg or Ce, against experiment: 5 of 6 go the right way. This met our marks. The wrong one is Mg's.", "Other dopants weren't checked, nor the effects of vacancies or strain.", "VASP's r²SCAN+rVV10 differs by 6% on 23 energies (of 36 meV per formula unit on average).", "In undoped crystals, on 33 energies (of 47 meV per formula unit on average), the differences from the RPA are 6% for r²SCAN+rVV10, 33% for r²SCAN, 13% for PBEsol, 35% for LDA and 50% for HSE06.", "A doped cell's stress-free phases are searched twice, the second time harder. So a lower form may remain.", "Another quasi-random arrangement of the dopants changed 84 energies between phases by 24% on average, and 28 meV per formula unit at most."], "energy_over_the_polar_phase_meV_per_formula_unit": {"monoclinic (P2₁/c)": {"r²SCAN+rVV10": -26.2, "r²SCAN": -42.2, "PBEsol": -44.3, "LDA": -30.1, "HSE06": -54.5, "methods_agree_on_the_sign": "yes"}, "antipolar orthorhombic (Pbca)": {"r²SCAN+rVV10": -12.0, "r²SCAN": -8.4, "PBEsol": -9.8, "LDA": -11.0, "HSE06": -5.6, "methods_agree_on_the_sign": "yes"}, "tetragonal (P4₂/nmc)": {"r²SCAN+rVV10": -8.8, "r²SCAN": -4.0, "PBEsol": -7.0, "LDA": -23.3, "HSE06": -2.3, "methods_agree_on_the_sign": "yes"}}, "lowest_of_these": {"r²SCAN+rVV10": "monoclinic", "r²SCAN": "monoclinic", "PBEsol": "monoclinic", "LDA": "monoclinic", "HSE06": "monoclinic"}, "r²SCAN+rVV10_over_the_polar_phase_in_two_other_quasi_random_arrangements_searched_once_meV_per_formula_unit": [{"monoclinic": -11.5, "antipolar": -8.6, "tetragonal": 3.8}, {"monoclinic": -31.6, "antipolar": -12.0, "tetragonal": -11.8}], "changes": {"from": "ZrO2, stress-free", "the monoclinic (P2₁/c) phase's energy over the polar phase's, in meV per formula unit": {"r²SCAN+rVV10": 8.0, "r²SCAN": 8.2, "PBEsol": 8.4, "LDA": 9.4, "HSE06": 8.2, "methods_agree_on_the_sign": "yes"}, "the antipolar orthorhombic (Pbca) phase's energy over the polar phase's, in meV per formula unit": {"r²SCAN+rVV10": 1.8, "r²SCAN": 1.6, "PBEsol": 1.4, "LDA": 2.2, "HSE06": 1.8, "methods_agree_on_the_sign": "too close to tell"}, "the tetragonal (P4₂/nmc) phase's energy over the polar phase's, in meV per formula unit": {"r²SCAN+rVV10": -35.6, "r²SCAN": -34.4, "PBEsol": -33.0, "LDA": -33.4, "HSE06": -34.0, "methods_agree_on_the_sign": "yes"}, "the polar phase's gap, in eV": {"r²SCAN+rVV10": -0.39, "r²SCAN": -0.38, "PBEsol": -0.32, "LDA": -0.32, "HSE06": -0.41, "methods_agree_on_the_sign": "yes"}, "the polar phase's last filled and first empty levels, in eV": {"HSE06": [0.05, -0.35]}}, "phases": {"polar orthorhombic (Pca2₁)": {"search": "PET-MAD relaxed 91 starts, of which 91 kept this phase, and r²SCAN+rVV10 refined 14.", "r²SCAN+rVV10": {"a_b_c_A": [5.264, 5.072, 5.098], "volume_per_cation_site_A3": 34.03, "by_element": {"Gd": {"coordination": 6.8, "bond_A": 2.295, "bader_charge_e": 2.21}, "Zr": {"coordination": 6.6, "bond_A": 2.143, "bader_charge_e": 2.69}, "Ga": {"coordination": 4.3, "bond_A": 1.935, "bader_charge_e": 1.99}, "O": {"coordination": 3.3, "bond_A": 2.139, "bader_charge_e": -1.35}}, "mean_anion_shifts_from_fluorite_A": {"tetragonal_along_a": 0.338, "polar_along_c": 0.257, "antipolar_along_c": 0.244}, "rms_shift_from_the_pure_phase_A": 0.12}, "r²SCAN": {"a_b_c_A": [5.281, 5.082, 5.112]}, "PBEsol": {"a_b_c_A": [5.251, 5.061, 5.086]}, "LDA": {"a_b_c_A": [5.203, 5.028, 5.047]}, "gap_eV": {"r²SCAN+rVV10": 4.01, "r²SCAN": 4.02, "PBEsol": 3.55, "LDA": 3.58, "HSE06": 5.11}, "lowest_sites_found": [{"what": "anion vacancy", "bonded_sites": ["Ga", "Zr", "Zr"], "nearest_dopant_A": 2.1}]}, "monoclinic (P2₁/c)": {"search": "PET-MAD relaxed 91 starts, of which 91 kept this phase, and r²SCAN+rVV10 refined 14.", "r²SCAN+rVV10": {"a_b_c_A": [5.304, 5.141, 5.225], "angles_deg": [90.0, 90.0, 99.1], "volume_per_cation_site_A3": 35.17, "by_element": {"Gd": {"coordination": 6.8, "bond_A": 2.284, "bader_charge_e": 2.19}, "Zr": {"coordination": 6.6, "bond_A": 2.139, "bader_charge_e": 2.68}, "Ga": {"coordination": 4.5, "bond_A": 1.956, "bader_charge_e": 1.99}, "O": {"coordination": 3.4, "bond_A": 2.137, "bader_charge_e": -1.34}}}, "r²SCAN": {"a_b_c_A": [5.344, 5.166, 5.22], "angles_deg": [90.0, 90.0, 99.4]}, "PBEsol": {"a_b_c_A": [5.307, 5.14, 5.206], "angles_deg": [90.0, 90.0, 99.6]}, "LDA": {"a_b_c_A": [5.25, 5.096, 5.175], "angles_deg": [90.0, 90.0, 99.4]}, "gap_eV": {"r²SCAN+rVV10": 4.17, "r²SCAN": 4.17, "PBEsol": 3.63, "LDA": 3.65, "HSE06": 5.26}, "last_filled_and_first_empty_levels'_shifts_from_the_polar_phase_eV": {"HSE06": [-0.03, 0.12]}, "lowest_sites_found": [{"what": "anion vacancy", "bonded_sites": ["Ga", "Zr", "Zr"], "nearest_dopant_A": 2.1}]}, "antipolar orthorhombic (Pbca)": {"search": "PET-MAD relaxed 91 starts, of which 91 kept this phase, and r²SCAN+rVV10 refined 13.", "r²SCAN+rVV10": {"a_b_c_A": [5.257, 5.042, 5.098], "volume_per_cation_site_A3": 33.79, "by_element": {"Gd": {"coordination": 6.9, "bond_A": 2.306, "bader_charge_e": 2.21}, "Zr": {"coordination": 6.7, "bond_A": 2.146, "bader_charge_e": 2.69}, "Ga": {"coordination": 4.9, "bond_A": 1.966, "bader_charge_e": 2.0}, "O": {"coordination": 3.4, "bond_A": 2.141, "bader_charge_e": -1.35}}}, "r²SCAN": {"a_b_c_A": [5.267, 5.056, 5.113]}, "PBEsol": {"a_b_c_A": [5.245, 5.032, 5.086]}, "LDA": {"a_b_c_A": [5.206, 4.996, 5.044]}, "gap_eV": {"r²SCAN+rVV10": 4.19, "r²SCAN": 4.25, "PBEsol": 3.72, "LDA": 3.7, "HSE06": 5.32}, "last_filled_and_first_empty_levels'_shifts_from_the_polar_phase_eV": {"HSE06": [-0.17, 0.04]}, "lowest_sites_found": [{"what": "anion vacancy", "bonded_sites": ["Ga", "Zr", "Zr"], "nearest_dopant_A": 2.1}]}, "tetragonal (P4₂/nmc)": {"search": "PET-MAD relaxed 91 starts, of which 91 kept this phase, and r²SCAN+rVV10 refined 17.", "r²SCAN+rVV10": {"a_b_c_A": [5.19, 5.092, 5.088], "volume_per_cation_site_A3": 33.62, "by_element": {"Gd": {"coordination": 7.8, "bond_A": 2.347, "bader_charge_e": 2.22}, "Zr": {"coordination": 6.6, "bond_A": 2.151, "bader_charge_e": 2.69}, "Ga": {"coordination": 4.0, "bond_A": 1.883, "bader_charge_e": 2.0}, "O": {"coordination": 3.3, "bond_A": 2.146, "bader_charge_e": -1.35}}, "rms_shift_from_the_pure_phase_A": 0.14, "share_of_Hf_and_Zr_with_eight_bonds_of_those_that_vacancies_allow": 0.95}, "r²SCAN": {"a_b_c_A": [5.216, 5.103, 5.099]}, "PBEsol": {"a_b_c_A": [5.169, 5.08, 5.076]}, "LDA": {"a_b_c_A": [5.102, 5.043, 5.038]}, "gap_eV": {"r²SCAN+rVV10": 4.53, "r²SCAN": 4.54, "PBEsol": 4.02, "LDA": 3.97, "HSE06": 5.65}, "last_filled_and_first_empty_levels'_shifts_from_the_polar_phase_eV": {"HSE06": [-0.17, 0.37]}, "lowest_sites_found": [{"what": "anion vacancy", "bonded_sites": ["Zr", "Zr", "Zr", "Zr"], "nearest_dopant_A": 4.0}]}, "non-polar orthorhombic (Pbcn)": {"search": "PET-MAD relaxed 171 starts, of which 52 kept this phase, and r²SCAN+rVV10 refined 5.", "not_found": "In r²SCAN+rVV10 it relaxed to a structure nearer to the tetragonal phase. It ended 0.14 Å rms from the pure tetragonal phase, with 0 atoms over 0.7 Å from its sites, and 9% of the way to the polar phase. That end lies at +2.9 meV per formula unit from the polar phase."}}, "r²SCAN+rVV10_structure_of_the_polar_phase": {"cell_A": [[10.528, 0.0, 0.0], [0.0, 10.144, 0.0], [0.0, 0.0, 10.197]], "fractional_positions": {"Gd": "0.0111 0.0069 0.0016", "Zr": "0.0160 0.0034 0.5056; 0.9785 0.2304 0.2634; 0.9878 0.2405 0.7483; 0.0087 0.5125 0.9920; 0.0179 0.5100 0.4973; 0.9889 0.7392 0.2549; 0.9829 0.7405 0.7475; 0.2347 0.0092 0.2525; 0.2369 0.0074 0.7519; 0.2649 0.2445 0.9988; 0.2604 0.2453 0.4969; 0.2361 0.5071 0.7526; 0.2669 0.7379 0.0060; 0.2652 0.7403 0.4989; 0.5138 0.0101 0.9976; 0.5130 0.0080 0.4997; 0.4817 0.2452 0.2486; 0.4841 0.2414 0.7475; 0.5162 0.5089 0.9991; 0.5144 0.5092 0.4969; 0.4873 0.7430 0.2486; 0.4833 0.7428 0.7495; 0.7305 0.0090 0.2478; 0.7344 0.0087 0.7495; 0.7658 0.2448 0.9984; 0.7620 0.2437 0.5033; 0.7383 0.5104 0.2472; 0.7332 0.5079 0.7459; 0.7661 0.7441 0.9974; 0.7641 0.7424 0.4982", "Ga": "0.2550 0.5052 0.2565", "O": "0.1315 0.1626 0.1367; 0.1126 0.1367 0.3815; 0.1358 0.1417 0.6252; 0.1236 0.1502 0.8721; 0.1698 0.4012 0.3925; 0.0720 0.4043 0.6675; 0.1771 0.4092 0.9295; 0.1402 0.5984 0.1395; 0.1136 0.6527 0.3869; 0.1371 0.6398 0.6302; 0.1129 0.6449 0.8808; 0.0762 0.9011 0.1883; 0.1867 0.9111 0.4348; 0.0676 0.9081 0.6816; 0.1918 0.9024 0.9263; 0.3809 0.1099 0.1259; 0.3625 0.1100 0.3760; 0.3839 0.1087 0.6242; 0.3681 0.1071 0.8754; 0.3209 0.3549 0.1725; 0.4283 0.3437 0.4261; 0.3167 0.3442 0.6720; 0.4297 0.3455 0.9214; 0.3973 0.6143 0.1216; 0.3634 0.6028 0.3695; 0.3856 0.6059 0.6237; 0.3639 0.6074 0.8749; 0.3174 0.8407 0.1812; 0.4336 0.8388 0.4284; 0.3187 0.8410 0.6774; 0.4344 0.8391 0.9304; 0.6315 0.1477 0.1242; 0.6118 0.1444 0.3753; 0.6341 0.1421 0.6253; 0.6135 0.1460 0.8746; 0.5797 0.4038 0.1730; 0.6818 0.4073 0.4220; 0.5687 0.4063 0.6722; 0.6834 0.4093 0.9253; 0.6412 0.6431 0.1261; 0.6165 0.6429 0.3741; 0.6336 0.6438 0.6238; 0.6156 0.6436 0.8744; 0.5666 0.9112 0.1766; 0.6810 0.9092 0.4270; 0.5662 0.9099 0.6788; 0.6821 0.9124 0.9286; 0.8725 0.1170 0.1349; 0.8639 0.1070 0.3784; 0.8850 0.1063 0.6262; 0.8582 0.1160 0.8720; 0.8569 0.3662 0.1674; 0.9286 0.3417 0.4293; 0.8182 0.3421 0.6768; 0.9357 0.3418 0.9236; 0.8908 0.6169 0.1214; 0.8666 0.6057 0.3734; 0.8841 0.6060 0.6221; 0.8650 0.5996 0.8722; 0.8216 0.8484 0.1740; 0.9307 0.8412 0.4284; 0.8162 0.8419 0.6739; 0.9253 0.8312 0.9166"}}, "run_times": ["one phase's search with PET-MAD, and its r²SCAN+rVV10 relaxations in our DFT code, 20 runs (95 atoms): 444 to 2,561 s each on 8 vCPUs (AMD EPYC, Intel Xeon).", "tighter r²SCAN+rVV10 relaxations of the phases in our DFT code, 12 runs (95 atoms): 53 to 128 s each on 8 vCPUs (AMD EPYC, Intel Xeon).", "r²SCAN+rVV10 single points in our DFT code, with a search for lower electronic states and Bader charges (95 atoms): 1,313 s on 8 vCPUs (Intel Xeon).", "the phases, bands and saddle relaxed again in r²SCAN, in our DFT code, with steps from PET-MAD (95 atoms): 1,734 s on 8 vCPUs (AMD EPYC).", "tighter r²SCAN relaxations of the phases in our DFT code (95 atoms): 250 s on 8 vCPUs (Intel Xeon).", "r²SCAN single points in our DFT code, with a search for lower electronic states (95 atoms): 1,380 s on 8 vCPUs (Intel Xeon).", "the phases, bands and saddle relaxed again in PBEsol, in our DFT code, with steps from PET-MAD (95 atoms): 1,938 s on 8 vCPUs (Intel Xeon).", "tighter PBEsol relaxations of the phases in our DFT code (95 atoms): 228 s on 8 vCPUs (Intel Xeon).", "PBEsol single points in our DFT code, with a search for lower electronic states (95 atoms): 658 s on 8 vCPUs (Intel Xeon).", "the phases, bands and saddle relaxed again in LDA, in our DFT code, with steps from PET-MAD (95 atoms): 3,954 s on 8 vCPUs (Intel Xeon).", "tighter LDA relaxations of the phases in our DFT code (95 atoms): 177 s on 8 vCPUs (Intel Xeon).", "LDA single points in our DFT code, with a search for lower electronic states (95 atoms): 2,913 s on 8 vCPUs (Intel Xeon).", "HSE06 single points in our DFT code, with a search for lower electronic states (95 atoms): 5,526 s on 16 vCPUs (Intel Xeon).", "r²SCAN+rVV10 single points in our DFT code, with a search for lower electronic states, 2 runs (95 atoms): 165 to 255 s each on 8 vCPUs (Intel Xeon)."]}